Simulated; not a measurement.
{"material": "amorphous Zn₆₅In₂₅Sn₁₀ oxide", "family": "amorphous oxide semiconductors", "design": {"base": "Zn", "second": "In", "second_percent": 25, "third": "Sn", "third_percent": 10, "fourth": null, "fourth_percent": 0}, "nominal_atomic_percent": {"In": 11.24, "O": 55.06, "Sn": 4.49, "Zn": 29.21}, "method": "The learned potential PET-MAD-S 1.6 cooled 6 melts of about 99 atoms (starting temperature 2700 to 3300 K) at 60 to 650 K/ps, with its pressure corrected to DFT's, to 45% of their starting temperature, and then to 300 K in a few ps. r²SCAN+rVV10 then relaxed each glass's atoms and volume at 0 K. Springs kept the hot anions from pairing. So fast a quench leaves more disorder than a real glass has, and the composition may really crystallise or unmix. VASP then calculated the cells in r²SCAN+rVV10 at one k-point, without spin. A cell counts as relaxed if no force is over 0.15 eV/Å. A learned potential proposes how the ions follow a strain or a field, and directions in which it slides are pinned. That can leave one cell's modulus a fifth too high. The moduli are Voigt's averages, an upper bound. Neighbours are counted within 1.32 times the cation's usual distance to its three nearest anions, and their means are over the cations. The mean bond length averages each kind of bond's median. The formation energy is from the elements' crystals and molecules, whose runs had their own cutoff and k-meshes, with no correction. The electrons' responses are plain r²SCAN's. ε∞ is from our DFT code, by perturbation theory on a 3×3×3 mesh, with the cells as VASP had relaxed them. The ions' part of κ is VASP's, with Born charges from a finite field at one k-point. The spectrum is VASP's, of independent electrons on a 3×3×3 mesh, with the empty bands raised by HSE06's shift. Tauc's line is fitted where α is 30,000 to 200,000 per cm, and no gap is given where it ends well below the cells' lowest transitions. The index is at 633 nm, from our DFT code's ε∞, with that spectrum's dispersion.", "check_against_measurements": {"summary": "Against measurements on dense films and bulk glasses of oxides and oxynitrides, this method's mean error, and its root-mean-square error in a change, were: density 1% low and 5% (45 cases); Young's modulus 18% low and 21% (29 cases); index 1% high and 3% (34 cases); dielectric constant κ 3% low and 37% (76 cases); Tauc gap 13% low and 23% (31 cases, and 1 with no value). Over amorphous materials of all sorts, they were 1% high and 2% for 50 bond lengths, and 1% high and 13% for 53 coordination numbers. No formation energy or thermal conductivity was compared. Those cases had ε∞ from VASP's finite field at one k-point, so the index and κ with our DFT code's ε∞ haven't been compared with measurements.", "properties": {"density": {"bar": "met", "least_change_taken_as_resolved": "12%"}, "Young's modulus": {"bar": "missed, with an error in a change of 21% (23% among films), against a bar of 11% and 64% for predicting no change", "least_change_taken_as_resolved": "26%"}, "refractive index": {"bar": "missed, with an error in a change of 4.1% among films, against a bar of 3.5% and 19% for predicting no change", "least_change_taken_as_resolved": "7%"}, "dielectric constant κ": {"bar": "missed, with an error in a change of 37% (45% among films), against a bar of 15% and 90% for predicting no change", "least_change_taken_as_resolved": "57%"}, "mean bond length": {"bar": "missed, with an error in a change of 2.7% among films, against a bar of 2% and 22% for predicting no change", "least_change_taken_as_resolved": "4%"}, "mean coordination number": {"bar": "missed, with an error in a change of 13% (15% among films), against a bar of 10% and 69% for predicting no change", "least_change_taken_as_resolved": "17%"}}}, "density_g_per_cm3": {"mean": 6.188, "standard_error": 0.028, "cells": 6}, "youngs_modulus_gpa": {"mean": 103.783, "standard_error": 2.893, "cells": 6}, "refractive_index": {"mean": 2.201, "standard_error": 0.011, "cells": 4}, "static_dielectric_constant": {"mean": 14.627, "standard_error": 0.855, "cells": 4}, "mean_coordination": {"mean": 4.763, "standard_error": 0.026, "cells": 6}, "mean_bond_length_angstrom": {"mean": 2.053, "standard_error": 0.004, "cells": 6}, "formation_energy_ev_per_atom": {"mean": -1.642, "standard_error": 0.008, "cells": 6}, "reuss_lower_bound_on_youngs_modulus_gpa": 97.31, "neighbours": {"In": {"O": {"number": 5.561, "median_distance_angstrom": 2.163}}, "O": {"In": {"number": 1.126, "median_distance_angstrom": 2.163}, "Sn": {"number": 0.482, "median_distance_angstrom": 2.075}, "Zn": {"number": 2.279, "median_distance_angstrom": 1.994}}, "Sn": {"O": {"number": 5.815, "median_distance_angstrom": 2.075}}, "Zn": {"O": {"number": 4.295, "median_distance_angstrom": 1.994}}}, "notes_on_the_results": {"remarks": ["1 of the 6 melts showed Bragg peaks at first, and ended amorphous only when cooled again, faster.", "HSE06's highest filled and lowest empty levels at Γ, which may be a defect's, lie 2.19, 2.08, 2.19, 1.85 eV apart in the cells. It puts the six levels on each side of the gap 1.20 eV further apart, on average, than r²SCAN does.", "No Tauc gap is given, since the fitted line ends below the cells' lowest transitions.", "The cells' own indices are 2.200, 2.231, 2.184, 2.188, and those cells' mean density is 6.174 g/cm³.", "These cells' mean spectrum absorbs at the index's wavelength (α is about 3,000 cm⁻¹), so that figure is the real part."]}, "run_times": ["r²SCAN response to a field in our DFT code, 4 runs (96 to 102 atoms): 27 to 38 s each on one H100."]}